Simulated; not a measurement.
{"material": "amorphous Si₃₂Ge₂₉Se₃₉", "nominal_atomic_percent": {"Ge": 29.0, "Se": 39.0, "Si": 32.0}, "how_its_cells_were_made": "A learned potential (a NEP) cooled 6 melts of about 100 atoms (starting temperature 1200 K) at 0.7 K/ps, under 0.3 GPa, and another, PET-MAD, annealed them. VASP, in r²SCAN+rVV10 without spin, then relaxed each glass's atoms and volume at 0 K. The melts were cooled under a load, which was chosen to bring six trial glasses near their measured densities. So fast a quench leaves more disorder than a real glass has, and the composition may really crystallise or unmix.", "cell": "Number 1 of 6. One cell's values scatter about the glass's.", "atoms_in_the_cell": {"Ge": 29, "Se": 39, "Si": 32}, "structure": {"method": "A learned potential's quench, last relaxed in r²SCAN+rVV10 by our DFT code.", "cubic_cell_side_angstrom": 13.588, "positions_angstrom": {"Ge": [[6.73, 12.27, 5.92], [2.64, 10.97, 10.34], [7.94, 11.31, 1.68], [12.03, 1.4, 9.43], [7.53, 5.62, 5.05], [0.36, 13.59, 8.68], [3.22, 7.69, 3.95], [5.73, 6.5, 7.99], [3.35, 8.72, 9.86], [6.54, 11.08, 13.25], [7.74, 12.91, 9.71], [0.51, 11.22, 9.25], [10.22, 2.32, 13.16], [11.28, 10.43, 2.71], [12.14, 7.05, 5.6], [5.37, 4.92, 4.12], [13.44, 0.29, 13.25], [11.49, 0.77, 11.81], [3.52, 5.51, 7.72], [0.26, 10.48, 2.31], [1.85, 8.57, 1.99], [11.6, 3.4, 1.29], [8.27, 9.33, 3.22], [6.36, 9.98, 4.72], [6.8, 7.75, 1.85], [3.26, 8.9, 13.55], [5.97, 11.96, 8.32], [2.18, 7.55, 8.11], [6.52, 7.71, 5.96]], "Se": [[2.55, 2.52, 5.3], [0.17, 2.18, 1.36], [10.89, 9.15, 9.33], [11.23, 11.08, 5.27], [7.11, 13.14, 3.02], [3.85, 0.15, 1.33], [5.77, 5.37, 12.0], [1.68, 5.8, 4.27], [1.12, 12.21, 3.75], [5.76, 2.49, 7.04], [4.36, 13.17, 5.14], [12.68, 3.59, 8.65], [9.8, 4.38, 12.01], [8.64, 7.6, 11.48], [8.3, 9.06, 6.94], [10.47, 6.06, 7.08], [13.19, 0.44, 6.43], [1.7, 1.09, 11.93], [9.65, 12.38, 8.2], [4.48, 10.38, 2.96], [13.47, 4.28, 11.75], [0.46, 6.7, 1.21], [11.12, 8.94, 0.1], [3.02, 4.13, 9.66], [9.5, 1.82, 4.37], [3.2, 4.05, 13.47], [11.45, 13.02, 2.32], [7.44, 5.01, 8.75], [2.13, 9.14, 6.29], [0.02, 6.91, 8.94], [12.52, 3.91, 4.84], [5.66, 2.71, 3.2], [8.33, 1.65, 9.96], [2.72, 0.55, 8.34], [10.92, 7.28, 3.48], [8.39, 1.23, 0.61], [8.29, 5.85, 1.35], [4.75, 6.34, 2.26], [5.01, 0.3, 11.35]], "Si": [[8.32, 11.54, 11.6], [2.5, 7.53, 11.74], [4.73, 1.9, 5.09], [11.33, 3.97, 6.83], [11.72, 5.05, 13.09], [13.4, 11.95, 5.58], [0.22, 7.82, 11.11], [4.04, 12.71, 9.59], [9.53, 2.53, 6.56], [4.94, 12.56, 2.95], [11.79, 9.23, 6.71], [10.37, 12.33, 12.42], [1.26, 3.03, 13.01], [7.08, 9.83, 8.75], [12.1, 10.76, 12.62], [10.65, 3.67, 3.54], [0.31, 10.25, 7.1], [9.89, 1.03, 8.37], [8.77, 9.61, 10.38], [9.64, 12.87, 0.96], [9.31, 5.66, 3.4], [3.25, 4.69, 5.43], [0.47, 11.58, 0.15], [12.71, 9.88, 10.61], [5.72, 8.82, 13.47], [6.35, 7.55, 11.63], [3.5, 5.37, 11.57], [12.6, 7.23, 13.11], [7.62, 3.9, 6.77], [5.62, 8.24, 9.56], [4.5, 12.43, 13.08], [2.59, 11.06, 12.7]]}}, "density": {"method": "The volume that VASP's r²SCAN+rVV10 gave after the learned potential's quench.", "known_error": "It was about 4% under the measured density in 32 chalcogenide glasses and films.", "g_per_cm3": 4.03}, "thermal_conductivity": {"method": "Calculated by the harmonic theory of Allen and Feldman, in r²SCAN+rVV10 without spin, by our plane-wave PAW DFT code. That relaxed the cell's atoms again at its volume, to 0.003 eV/Å, and found its force constants by perturbation theory, at 300 eV and Γ. They were interpolated to 4×4×4 wavevectors, with the long-ranged forces of the Born charges. A mode's diffusivity sums its couplings to the others by the heat flux, and we gave that sum's delta function a Gaussian's standard deviation of 0.56 meV, which is four spacings of the lower half of the modes. The modes have Bose–Einstein statistics, and the structure is frozen at every temperature. Anharmonicity, the long free paths of sound waves, any electrons' heat and a film's interfaces are left out.", "known_error": "It usually reads low, and it failed its check on changes. For about 35 chalcogenide glasses and films at room temperature, it gave a median of about 0.75 of the measured value, and 0.6 to 1.15 for eight in ten. Most bulk selenides read about 0.7, as did Ge₂Sb₂Te₅, the best-measured film, while one laboratory's films and two Te-rich glasses mostly read high. It followed the changes among bulk Ge–Ga–Se glasses, but among like tellurides it did worse than assuming none. Other temperatures are unchecked, and many such glasses soften or crystallise below 600 K.", "at_300_k_w_per_m_k": 0.22, "along_x_y_and_z_at_300_k_w_per_m_k": [0.218, 0.219, 0.223], "by_temperature_w_per_m_k": {"100 K": 0.184, "150 K": 0.204, "200 K": 0.213, "250 K": 0.217, "300 K": 0.22, "400 K": 0.223, "500 K": 0.225, "600 K": 0.226}}, "dielectric_response": {"method": "Perturbation theory in r²SCAN+rVV10 by our DFT code, on one shifted k-point, with the ions' part from the harmonic modes at Γ. One soft mode can dominate that part in a cell.", "known_error": "These weren't checked against measurements, and defect levels in a quenched cell's gap can inflate them. In 99 chalcogenide cells the electronic constant was a median 6% above that of a method in VASP, and the static one 9%. In this cell, the program warned that the k-points may be too few for this response.", "electronic_dielectric_constant": 10.2, "static_dielectric_constant": 13.2, "mean_born_charges_e": {"Ge": 0.89, "Se": -1.63, "Si": 1.18}}, "run_times": ["r²SCAN+rVV10 relaxation, perturbation theory with a field and Allen–Feldman sums in our DFT code (100 atoms): 699 s on 16 vCPUs (AMD EPYC)."]}